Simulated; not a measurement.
{"step": "MoI4* → MoI3* + I*", "covered_by": "CH3*, 10 in the cell, or 7.4 a nm²", "face": "Mo₃Si(110)", "about": "Part of a network of reactions for the thermal atomic layer deposition of Mo3Si on itself. The slab was cut from the crystal at rev-vdW-DF2's lattice (a = 4.891 Å), and is 6.7 Å thick, with its lowest 44% of atoms held and Si outermost. In rev-vdW-DF2 it had the lowest surface energy of 15 endings of 5 low-index faces that aren't polar, each in its smallest cell, at chemical potentials midway between those of the film's equilibria with its two neighbouring solids. In rev-vdW-DF2's tests of this slab with Cl, CO and an adatom, a finer k-mesh than the energies' moved an energy of adsorption by up to 0.008 eV (0.5%), a wider cell (where the site was the same) by 0.005 eV (0.3%), and more held layers by 0.05 eV (3.1%), where the percentages are of those energies' mean size.", "method": "Plane-wave PAW DFT in our DFT code. rev-vdW-DF2 made the structures and vibrations, from starts that learned potentials proposed, and r²SCAN+rVV10, optB88-vdW and RPBE are single points on those structures. optB88-vdW is close kin to rev-vdW-DF2, so their agreement shows little. RPBE has no dispersion, so it binds large fragments too weakly, to the slab and to each other. A star marks what is adsorbed. Energies are electronic, with no zero-point energy unless they say so. PET-MAD ran with D3 dispersion. The slab is Mo48Si24, with its lowest 32 atoms held, in a cell of 1.35 nm² by 25 Å, with a dipole correction. Its k-mesh is 2×2 shifted for structures and 3×3 shifted for energies, which are extrapolated from a Gaussian smearing of 0.2 eV. Each energy had a search for lower electronic states. rev-vdW-DF2's also tested for a magnet, and the other methods have spin only where it found one. In a bond or a structure the slab's atoms are marked (s) and the layer's (l), and z is from the slab's highest atom under the layer alone. Atoms count as bonded within 1.22 times the sum of their covalent radii plus 0.1 Å, and hollows of different stacking aren't told apart. Wavenumbers are with the slab held still, so by the reduced mass the stretch of a bond to one of its atoms is too low, by up to about half where that atom is much the lighter. The layer is held still too, so the stretch of a heavy atom's bond to one of its light atoms can be several times too low. The layer's copies are spectators, and whatever the equation names is added to them. Every structure has that same count, which stay whole on the slab but are arranged anew, and its energy is taken against the layer alone, as its own search arranged it, which needn't be the lowest way. What is added can squeeze the spectators into the rest of a small cell, which can cost more than on a wide face at this coverage. Only a metal atom that is added, bare or in a complex, may bond to spectators, and not if one of its ligands is their like. Any other bond to one counts as another species, and so as another step. Whether such a layer would form, or last at a process's temperature, isn't tested here. Each reactant and product is at its lowest found, in a cell of its own with the whole layer. But MoI4* was sought by landing the free molecule, so a lower form may lie behind a barrier. A path may pass through such a form, and the values still count from the given one.", "the_layer_alone_in_rev-vdW-DF2": {"copies_by_their_bonds": {"C to 1 Si": 8, "C to 1 Mo": 2}}, "search": "The learned potential PET-MAD began 18 scans and 40 guesses with the bonds half made, tried tops in 80 further arrangements of the spectators, and refined the lowest. DFT tried 2 of its lowest paths, and a lower one may exist. Moves between sites, of the spectators too, are taken to be faster than the step.", "known_errors": ["Against 15 barriers of small molecules on Ru, Rh, Ir and NiAl, derived from measurements (three are those of functionals that match molecular beams, one of them RPBE), the mean absolute error was 0.41 eV (46% of the mean size) in rev-vdW-DF2, 0.50 (55%) in r²SCAN+rVV10, 0.35 (39%) in optB88-vdW and 0.16 (18%) in RPBE. On average rev-vdW-DF2 put the 7 from the gas 0.56 eV (77%) too low, the 5 splittings on the surface 0.29 eV (31%) too low and the 3 recombinations 0.28 eV (22%) too high. In rev-vdW-DF2, 29 differences between them of over 0.2 eV (0.87 on average) were 58% off, and 86% had the right sign. So rev-vdW-DF2 missed our pass mark (0.2 eV and 25%, with differences under 50% off and 85% right in sign). RPBE met it. Trends between faces are barely tested. No measured case had a halogen, a precursor or a large ligand, or was on Mo or a silicide.", "In all 26 whole reactions that were checked against tabulated enthalpies (of metal halides, carbonyls and RuO₄), all four methods put the way from the gaseous precursor to the film too far uphill, by a mean 1.6 to 1.9 eV a molecule (47% to 57% of the mean size). Their spread doesn't show this error, and how it's shared among the steps is unknown.", "That check is of clean faces. Among spectators only two values were checked, water's binding among O on Ru and CO's barrier to burning among O on Rh (with 0.44 of a layer, against the measured 0.5), and the mean absolute error was 0.18 eV (20% of the mean size) in rev-vdW-DF2, 0.33 (37%) in r²SCAN+rVV10, 0.18 (21%) in optB88-vdW and 0.27 (30%) in RPBE. These are too few for a pass.", "A lower arrangement may exist. A fragment that is no step's reactant has seldom had such a start.", "Of 161 random states and tops on covered faces, a search twice as long from another seed found one lower by over 0.1 eV for 29 (18%), by 1.12 eV at most, and only a higher one for 25. It found one for 1 of the 2 that had none.", "In 14 random cases with no spin in the narrower cells, VASP's r²SCAN+rVV10 gave the saddles' heights over their two ends within 0.008 eV of this program's on average (1.0% of their mean size), and 0.04 eV at worst."], "outcome": "On the lowest proposed path DFT couldn't converge this step's saddle, so the barrier is only an estimate, which may be too high or too low. The top is no stationary point: DFT relaxed it with its reacting coordinates held where PET-MAD's path was highest, and with springs on any other bond within the adsorbate that was about to part. ", "top_above_the_reactants_eV": {"clean": {"rev-vdW-DF2": 0.27, "r²SCAN+rVV10": 0.3, "optB88-vdW": 0.27, "RPBE": 0.33}}, "top_above_the_free_molecule_eV": {"clean": {"rev-vdW-DF2": -3.78, "r²SCAN+rVV10": -3.51, "optB88-vdW": -3.67, "RPBE": -1.71}}, "in_rev-vdW-DF2": {"apart": {"MoI4*": "it lies clear of the slab"}, "at_the_top": {"bonds_to_the_slab_Å": {"I5–Mo(s)": [2.86]}, "own_bonds_Å": {"Mo1–I2": 2.61, "Mo1–I3": 2.62, "Mo1–I4": 2.64}, "bader_charge_e": -0.29, "bader_charges_e": {"Mo1": 1.09, "I2": -0.3, "I3": -0.35, "I4": -0.32, "I5": -0.41}, "work_function_eV": {"the_layer_alone": 4.2, "with_it": 5.06}, "moment_of_the_cell_μB": 2.56, "wavenumbers_cm-1": "18i 15 17 36 40 44 47 59 63 79 89 104 199 212 232", "to_the_nearest_spectators_Å": ["Mo1–C(l) 2.46", "Mo1–H(l) 2.17", "Mo1–H(l) 2.68", "I4–H(l) 3.36"], "structure_Å": "Mo1 0.00 0.00 3.95; I2 2.15 -0.46 5.37; I3 -1.10 2.17 4.94; I4 -1.53 -1.88 5.01; I5 2.49 1.91 2.27; Mo(s) 2.67 1.94 -0.58; C(l) 0.73 -1.02 1.83; H(l) 0.39 0.04 1.82; H(l) -1.55 0.52 1.84; H(l) -2.59 -3.31 2.16"}}, "notes": ["MoI4* is bound differently on the clean face (Mo to 1 Mo and 1 Si; I to 1 Si (×2); I to 1 Mo (×2)), so the two faces' values are of unlike states.", "The two faces' tops are bound in unlike ways, so their difference includes a change of path.", "In RPBE the reactant lies above the free molecule at this structure, so barriers and rates from that state mean little there."], "doubts": ["The barrier to getting through the layer from the gas has no estimate here, and may be what limits this step.", "Some of these results are doubtful; see the notes after them."], "notes_on_the_results": {"doubts": ["On PET-MAD 28 of 64 starts of MoI4* on the clean face broke up, so it may split as it lands. Its state is only the lowest that stayed whole."]}, "run_times": ["a search for a fragment's layers with the learned potential PET-MAD (168 atoms): 8,028 s on 16 vCPUs (AMD EPYC).", "anneals by molecular dynamics, and relaxations with a learned potential, and not DFT (112 atoms): 88 s on one shared H100.", "relaxations with a learned potential, and not DFT (112 atoms): 1 s on one shared H100.", "rev-vdW-DF2 relaxation of a slab in our DFT code, 5 runs (112 atoms): 105 to 276 s each on 16 vCPUs (AMD EPYC, Intel Xeon).", "rev-vdW-DF2 single point on a slab in our DFT code, with a search for lower electronic states, 3 runs (112 atoms): 89 to 452 s each on 16 vCPUs (AMD EPYC, Intel Xeon).", "a search for a fragment's poses with the learned potential PET-MAD (77 atoms): 447 s on 16 vCPUs (AMD EPYC).", "a search for a step's saddles with the learned potential PET-MAD, 2 runs (77 to 117 atoms): 1,659 to 3,070 s each on 16 vCPUs (AMD EPYC, Intel Xeon).", "a search for a fragment's poses among spectators with the learned potential PET-MAD (117 atoms): 1,243 s on 16 vCPUs (AMD EPYC).", "rev-vdW-DF2 search for a saddle and its ends in our DFT code, with the learned potential PET-MAD choosing the steps (117 atoms): 2,836 s on 16 vCPUs (AMD EPYC).", "r²SCAN+rVV10 single point on a slab in our DFT code, with a search for lower electronic states (112 atoms): 165 s on 16 vCPUs (AMD EPYC).", "optB88-vdW single point on a slab in our DFT code, with a search for lower electronic states (112 atoms): 75 s on 16 vCPUs (AMD EPYC).", "RPBE single point on a slab in our DFT code, with a search for lower electronic states (112 atoms): 93 s on 16 vCPUs (Intel Xeon).", "rev-vdW-DF2 single point on a slab in our DFT code, with a search for lower electronic states (117 atoms): 278 s on 32 vCPUs (Intel Xeon).", "r²SCAN+rVV10 single point on a slab in our DFT code, with a search for lower electronic states (117 atoms): 365 s on 32 vCPUs (Intel Xeon).", "optB88-vdW single point on a slab in our DFT code, with a search for lower electronic states (117 atoms): 265 s on 32 vCPUs (Intel Xeon).", "RPBE single point on a slab in our DFT code, with a search for lower electronic states (117 atoms): 143 s on 32 vCPUs (AMD EPYC).", "rev-vdW-DF2 force constants of an adsorbate by finite differences in our DFT code (117 atoms): 1,160 s on 16 vCPUs (Intel Xeon)."]}